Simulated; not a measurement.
{"material": "amorphous Zr₀.₇Mg₀.₃O₁.₇ on monolayer WS₂", "family": "amorphous insulators on monolayer channels", "design": {"channel": "WS2", "host": "Zr", "guest": "Mg", "share": 0.3, "nitrogen": 0}, "what": "one cell of amorphous Zr₀.₇Mg₀.₃O₁.₇", "formula": "Mg12Zr28O68", "method": "Quenched from the melt with the learned potential PET-MAD, which also gave the vibrations, and relaxed with its cell in r²SCAN (our DFT code). The gap with vibrations is from one snapshot, so its difference from the gap at rest is noisy. A gap is at Γ. It passes over one filled level for every 20 anions, and up to as many empty ones that are spread over fewer than ten atoms. The optical permittivity is from r²SCAN in VASP.", "check_against_measurements": {"summary": "This method failed its check, against 20 barriers for holes by photoemission on MoS₂ and WS₂ of one or more layers. A change of insulator was 1.31 eV off (root mean square), where 0.5 was allowed and predicting no change gives 1.28. The values were 1.0 eV off, and the worst, one each of TiO₂ and ZnO, 2.5 eV. Three changes of channel on silica were 0.95 eV off, against 0.57. Six conduction edges by internal photoemission were from 0.4 eV too low to 1.4 eV too high. These figures are from before hydrogen was tethered to the anions in the melt. The channel's gap, which the barrier for electrons subtracts, is unchecked, as are the density, the permittivity and the bonds.", "properties": {}}, "caveats": ["By our own rule, a cell is partly crystallised if its cations' strongest Bragg peak is over half a perfect crystal's. Glassy ones have 0.15 to 0.4 of it, and some lie between.", "The hybrid's gaps of these glasses can miss those of real films by about 2 eV either way. Silica's is 9.9 eV against a measured 8.9 (Afanas'ev and Stesmans, 2000)."], "quench_ps": 13.8, "partly_crystallised": false, "density_g_cm3": 4.817, "optical_permittivity_zz": 4.144, "gap_ev": {"r2scan": 4.205, "hse06": 5.293, "dielectric_dependent_pbe0": 5.977, "dielectric_dependent_pbe0_with_vibrations": 5.538}, "cations": {"Mg": {"anions_around": 5.417, "median_bond_angstrom": 2.069}, "Zr": {"anions_around": 6.464, "median_bond_angstrom": 2.138}}, "largest_force_left_ev_angstrom": 0.048, "structure_from_learned_potential": {"lattice_angstrom": [[11.106, 0.0, 0.0], [0.0, 11.106, 0.0], [0.0, 0.0, 11.106]], "sites_fractional": [["O", 0.3941, 0.8061, 0.7733], ["O", 0.8172, 0.6978, 0.2534], ["Mg", 0.132, 0.2263, 0.2971], ["O", 0.6022, 0.6323, 0.1717], ["O", 0.1892, 0.4162, 0.0725], ["O", 0.9012, 0.1833, 0.0753], ["O", 0.0247, 0.6829, 0.0833], ["O", 0.8906, 0.8273, 0.7722], ["O", 0.8648, 0.8715, 0.0006], ["Zr", 0.6459, 0.2295, 0.5388], ["O", 0.3787, 0.5205, 0.3778], ["Zr", 0.0619, 0.2882, 0.0208], ["O", 0.9429, 0.4102, 0.0992], ["Zr", 0.8242, 0.4788, 0.8936], ["O", 0.2729, 0.7874, 0.5256], ["Zr", 0.756, 0.9347, 0.8461], ["O", 0.0156, 0.2974, 0.5788], ["Zr", 0.6528, 0.5073, 0.6225], ["Zr", 0.1588, 0.4093, 0.5353], ["O", 0.6266, 0.9174, 0.7127], ["O", 0.9496, 0.6135, 0.8524], ["O", 0.6915, 0.1797, 0.1744], ["Zr", 0.2816, 0.5391, 0.9657], ["Zr", 0.4827, 0.0284, 0.0279], ["Zr", 0.9255, 0.1107, 0.488], ["Mg", 0.4006, 0.4231, 0.6889], ["O", 0.5135, 0.8161, 0.5422], ["O", 0.8431, 0.7096, 0.5066], ["Zr", 0.3633, 0.1829, 0.4693], ["O", 0.6334, 0.5279, 0.8546], ["Zr", 0.4092, 0.6624, 0.4889], ["Zr", 0.0164, 0.7785, 0.9228], ["Zr", 0.5116, 0.2626, 0.2064], ["Mg", 0.9951, 0.029, 0.1143], ["Mg", 0.4428, 0.7014, 0.1433], ["O", 0.8734, 0.9605, 0.2382], ["O", 0.723, 0.4049, 0.4811], ["O", 0.7132, 0.3554, 0.9919], ["O", 0.4678, 0.2013, 0.0433], ["Mg", 0.9038, 0.4026, 0.4703], ["O", 0.6538, 0.4045, 0.2192], ["O", 0.3077, 0.3139, 0.5852], ["Zr", 0.546, 0.6958, 0.8116], ["Mg", 0.9312, 0.5706, 0.1746], ["O", 0.7022, 0.6838, 0.6915], ["O", 0.4971, 0.0626, 0.2248], ["O", 0.7777, 0.586, 0.0401], ["Mg", 0.2863, 0.8517, 0.9313], ["Mg", 0.1241, 0.6756, 0.492], ["O", 0.2491, 0.5654, 0.5838], ["Zr", 0.3993, 0.9151, 0.2845], ["O", 0.2221, 0.9092, 0.2874], ["O", 0.011, 0.5332, 0.5429], ["Zr", 0.6976, 0.0166, 0.2681], ["O", 0.2748, 0.63, 0.1572], ["O", 0.2009, 0.6893, 0.8944], ["O", 0.4791, 0.5867, 0.6612], ["O", 0.6388, 0.0421, 0.9464], ["Zr", 0.6962, 0.8215, 0.5599], ["Zr", 0.4456, 0.9499, 0.6386], ["O", 0.3358, 0.2723, 0.2832], ["O", 0.9426, 0.2349, 0.3431], ["O", 0.1114, 0.8924, 0.0532], ["O", 0.5299, 0.2432, 0.3972], ["O", 0.7463, 0.1188, 0.4146], ["O", 0.4545, 0.6253, 0.9706], ["Zr", 0.8317, 0.3065, 0.2036], ["Mg", 0.2346, 0.7228, 0.7063], ["O", 0.0329, 0.0743, 0.6643], ["O", 0.3934, 0.9976, 0.4463], ["O", 0.2811, 0.0359, 0.6351], ["O", 0.3087, 0.4421, 0.8314], ["O", 0.7021, 0.8701, 0.3815], ["Zr", 0.9001, 0.8328, 0.3773], ["O", 0.3784, 0.8663, 0.0915], ["Mg", 0.7465, 0.18, 0.9819], ["Mg", 0.2054, 0.9617, 0.4644], ["O", 0.8386, 0.9434, 0.5538], ["Zr", 0.1549, 0.7697, 0.1838], ["O", 0.146, 0.4048, 0.3555], ["Zr", 0.1986, 0.0599, 0.7902], ["O", 0.1182, 0.1642, 0.1356], ["O", 0.435, 0.748, 0.3188], ["O", 0.8129, 0.1959, 0.6169], ["O", 0.1102, 0.1993, 0.8598], ["Zr", 0.2912, 0.4502, 0.2435], ["O", 0.028, 0.9498, 0.4522], ["O", 0.5639, 0.3544, 0.6537], ["Zr", 0.9461, 0.2147, 0.7451], ["O", 0.8213, 0.4774, 0.7016], ["O", 0.8406, 0.0984, 0.8422], ["O", 0.132, 0.8981, 0.8171], ["O", 0.6522, 0.7876, 0.9262], ["Zr", 0.5968, 0.4951, 0.0408], ["O", 0.1912, 0.1423, 0.4329], ["O", 0.4391, 0.431, 0.1223], ["Mg", 0.9946, 0.9042, 0.6495], ["O", 0.0655, 0.7406, 0.6443], ["O", 0.5129, 0.118, 0.6024], ["Zr", 0.741, 0.767, 0.0954], ["O", 0.0541, 0.7263, 0.3324], ["O", 0.3466, 0.0212, 0.8939], ["O", 0.61, 0.6146, 0.4669], ["Zr", 0.9133, 0.642, 0.6696], ["O", 0.6222, 0.8912, 0.1476], ["O", 0.8632, 0.472, 0.3082], ["Zr", 0.6992, 0.5569, 0.3206], ["O", 0.9406, 0.3432, 0.8723]]}, "structure_after_r2scan": {"lattice_angstrom": [[10.975, 0.054, -0.25], [0.054, 11.082, 0.201], [-0.25, 0.201, 11.159]], "sites_fractional": [["O", 0.3828, 0.7892, 0.7743], ["O", 0.8122, 0.6872, 0.2683], ["Mg", 0.1407, 0.2248, 0.2804], ["O", 0.5938, 0.622, 0.1832], ["O", 0.1912, 0.4128, 0.0629], ["O", 0.9031, 0.1822, 0.0698], ["O", 0.9929, 0.7011, 0.1013], ["O", 0.8981, 0.8173, 0.7794], ["O", 0.8748, 0.8953, 0.9874], ["Zr", 0.6428, 0.2171, 0.5397], ["O", 0.403, 0.5171, 0.3722], ["Zr", 0.0629, 0.2845, 0.0151], ["O", 0.9447, 0.4122, 0.0958], ["Zr", 0.8267, 0.479, 0.91], ["O", 0.2805, 0.8, 0.5314], ["Zr", 0.7565, 0.942, 0.8242], ["O", 0.0248, 0.3001, 0.5646], ["Zr", 0.6505, 0.5036, 0.6268], ["Zr", 0.1545, 0.4181, 0.5146], ["O", 0.5939, 0.8793, 0.7287], ["O", 0.9534, 0.6072, 0.8675], ["O", 0.6923, 0.1726, 0.1663], ["Zr", 0.2903, 0.5362, 0.9721], ["Zr", 0.4913, 0.024, 0.0189], ["Zr", 0.9516, 0.1353, 0.4771], ["Mg", 0.3964, 0.427, 0.6824], ["O", 0.5138, 0.8223, 0.5236], ["O", 0.8716, 0.7509, 0.5348], ["Zr", 0.3568, 0.1783, 0.4775], ["O", 0.64, 0.5276, 0.8584], ["Zr", 0.4149, 0.6658, 0.4812], ["Zr", 0.0215, 0.7814, 0.9208], ["Zr", 0.5088, 0.2524, 0.2035], ["Mg", 0.9943, 0.0217, 0.1021], ["Mg", 0.4462, 0.7098, 0.1429], ["O", 0.8749, 0.9401, 0.2237], ["O", 0.7028, 0.4089, 0.4808], ["O", 0.7166, 0.3546, 0.0048], ["O", 0.4611, 0.1944, 0.0419], ["Mg", 0.8829, 0.4092, 0.5089], ["O", 0.6459, 0.3917, 0.2201], ["O", 0.3003, 0.3165, 0.5815], ["Zr", 0.5554, 0.7017, 0.8125], ["Mg", 0.9269, 0.5609, 0.1887], ["O", 0.7136, 0.6776, 0.6918], ["O", 0.5062, 0.0532, 0.2268], ["O", 0.7765, 0.5845, 0.0553], ["Mg", 0.2861, 0.8525, 0.9273], ["Mg", 0.1278, 0.6901, 0.5115], ["O", 0.2579, 0.5683, 0.559], ["Zr", 0.3814, 0.9251, 0.277], ["O", 0.2008, 0.9131, 0.2808], ["O", 0.0111, 0.5387, 0.5481], ["Zr", 0.7026, 0.014, 0.2665], ["O", 0.275, 0.627, 0.1557], ["O", 0.199, 0.6913, 0.921], ["O", 0.4825, 0.5899, 0.6582], ["O", 0.6383, 0.0436, 0.9269], ["Zr", 0.6956, 0.8253, 0.5689], ["Zr", 0.4242, 0.9261, 0.6334], ["O", 0.3311, 0.2662, 0.2812], ["O", 0.9587, 0.2221, 0.3157], ["O", 0.1168, 0.8873, 0.0533], ["O", 0.5254, 0.2329, 0.3984], ["O", 0.7628, 0.1207, 0.4098], ["O", 0.4616, 0.6297, 0.9731], ["Zr", 0.8303, 0.3033, 0.1948], ["Mg", 0.2507, 0.669, 0.7284], ["O", 0.0297, 0.0795, 0.6652], ["O", 0.3735, 0.0023, 0.4344], ["O", 0.2779, 0.0449, 0.6281], ["O", 0.2964, 0.4952, 0.8054], ["O", 0.7212, 0.879, 0.3943], ["Zr", 0.9026, 0.8175, 0.3665], ["O", 0.3826, 0.8735, 0.0886], ["Mg", 0.7467, 0.179, 0.9736], ["Mg", 0.1909, 0.9621, 0.4576], ["O", 0.7871, 0.9648, 0.638], ["Zr", 0.1495, 0.764, 0.1855], ["O", 0.1475, 0.4135, 0.3364], ["Zr", 0.1983, 0.0672, 0.7828], ["O", 0.1273, 0.1538, 0.1236], ["O", 0.4181, 0.756, 0.312], ["O", 0.8248, 0.2269, 0.5948], ["O", 0.117, 0.2096, 0.8523], ["Zr", 0.3, 0.4522, 0.2442], ["O", 0.0044, 0.9499, 0.4691], ["O", 0.5611, 0.3464, 0.6541], ["Zr", 0.943, 0.2218, 0.7412], ["O", 0.8288, 0.4709, 0.6962], ["O", 0.8347, 0.1131, 0.831], ["O", 0.1291, 0.9113, 0.8257], ["O", 0.6725, 0.782, 0.9282], ["Zr", 0.5987, 0.4997, 0.0485], ["O", 0.17, 0.1439, 0.4332], ["O", 0.4321, 0.4272, 0.1104], ["Mg", 0.9818, 0.9051, 0.6504], ["O", 0.0835, 0.7281, 0.6749], ["O", 0.5121, 0.0996, 0.598], ["Zr", 0.7708, 0.7781, 0.0903], ["O", 0.0629, 0.7206, 0.3432], ["O", 0.3554, 0.0163, 0.8821], ["O", 0.6198, 0.625, 0.4707], ["Zr", 0.9207, 0.6397, 0.6838], ["O", 0.6403, 0.8917, 0.1378], ["O", 0.8572, 0.4549, 0.3175], ["Zr", 0.6889, 0.5427, 0.3275], ["O", 0.9338, 0.3397, 0.874]]}, "run_times": ["r²SCAN and HSE06 on the channel in our DFT code, 2 runs (3 to 12 atoms): 22 to 28 s each on 16 vCPUs (AMD EPYC, Intel Xeon).", "melt, quench and vibrations of the glass with PET-MAD, 6 runs (108 atoms): 1,157 to 1,258 s each on 4 vCPUs (Intel Xeon).", "r²SCAN relaxation of the glass in our DFT code, 6 runs (108 atoms): 94 to 515 s each on 16 vCPUs (AMD EPYC, Intel Xeon).", "levels of the glass in our DFT code, once with HSE06 and twice with dielectric-dependent PBE0, 6 runs (108 atoms): 250 to 481 s each on 16 vCPUs (AMD EPYC).", "melt and quench of the film with PET-MAD, 16 runs (128 atoms): 1,158 to 2,817 s each on 4 vCPUs (AMD EPYC, Intel Xeon).", "relaxation of the sheet on the film with PET-MAD and D3, 16 runs (164 atoms): 491 to 962 s each on 4 vCPUs (AMD EPYC).", "r²SCAN+rVV10 relaxation of the stack in our DFT code, 16 runs (164 atoms): 63 to 122 s each on 16 vCPUs (AMD EPYC)."]}